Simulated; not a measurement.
{"formula": "Am5CmN6", "space_group": "C2/m", "property": "band gap", "method": {"name": "HSE06, without phonons or spin–orbit coupling", "program": "dft"}, "notes": ["HSE06 exaggerates a metal's splitting of the spins, and can make a half-metal of one that really has no such gap, or no moments.", "The calculation keeps the crystal's symmetry, so it could miss a gap that needs orbitals or charges to order, or atoms to pair.", "The remaining notes are on the crystal's structure and ground state.", "Nearly all the compounds of Am and Cm from which the hull is built are copies of like elements' compounds, so a missing competing phase is likelier than usual.", "A partly filled 5f shell has several states in r²SCAN, and a calculation can end in one that is up to 0.1 eV per atom above the lowest, with another gap and another ranking of the magnetic orders. In our tests, r²SCAN's volumes for metals with moments on americium ran from 4 to 15% too large. In our tests against measurement, r²SCAN bound trivalent americium too weakly, by about 0.8 eV for each Am atom, and tetravalent by 0.4. So it can make americium divalent where it really isn't.", "The ground state's moments on americium are the spins alone, without the orbital moments that spin–orbit coupling brings. In trivalent americium, the usual kind, the orbital moment cancels the spin, so americium may really have no moment.", "DFT can miss strong correlation in the 5f bands of americium, so the real states at the Fermi level may be quite different.", "r²SCAN can give a metal moments that are too large, or that the real one lacks, and can choose the wrong order."], "caution": "Some of these results are doubtful; see the notes after them.", "structure": {"cell": {"a": 6.132, "b": 10.617, "c": 6.131, "beta": 109.48}, "sites": [["Am", "2a", 0, 0, 0], ["Am", "4g", 0, 0.3328, 0], ["Am", "4h", 0, 0.1666, 0.5], ["Cm", "2d", 0, 0.5, 0.5], ["N", "4i", 0.2491, 0, 0.7519], ["N", "8j", 0.2489, 0.1679, 0.2491]], "relaxed_in": "r²SCAN", "starting_structure": "a guess, made by putting other elements into another crystal's structure, with its cell estimated from like compounds, by learned potentials and a fit to DFT's volumes"}, "values": {"band_gap_eV": 0.0, "gap_of_one_spin_eV": 1.95}, "ground_state": {"method": "r²SCAN", "program": "dft", "energy_above_hull_meV_per_atom": 0, "band_gap_eV": 0.0, "band_gap_with_spin_orbit_eV": 0.0, "magnetic_order": "ferromagnetic"}, "notes_on_the_results": {"notes": ["It is a half-metal in HSE06: the minority spin has a gap of 1.95 eV, with the Fermi level about 1.5 eV above the gap's lower edge.", "In r²SCAN it is a half-metal too.", "The remaining notes are on the crystal's structure and ground state.", "Spin–orbit coupling takes the ground state's density of states at the Fermi level from 0.83 to 1.14 per eV per atom. So large a change may come from a sharp peak, and is then unreliable."], "on_the_method": {"known_error": "In our tests HSE06 and r²SCAN disagreed on which magnets are half-metals, as on Co₂MnSi and Co₂FeSi, and we have no test of one spin's gap against measurement."}}, "run_times": {"this_property": ["HSE06 single point with band energies, 2 runs (12 atoms, 84 k-points, bands at 15 k-points, spin-polarised): 19 to 73 min each on 16 vCPUs (Intel Xeon).", "PBEsol+U single point, 3 runs (12 atoms, 18 k-points, spin-polarised): 23 s to 3.1 min each on 4 vCPUs (Intel Xeon), summing to 3.9 min.", "PBEsol+U search for the lowest filling of the orbitals (12 atoms, 18 k-points, spin-polarised, light settings): 4.1 min on 4 vCPUs (Intel Xeon).", "HSE06 single point with band energies, with its SCF unconverged, 4 runs (12 atoms, 84 k-points, bands at 15 k-points, spin-polarised): 2.5 to 5.0 min each on 16 vCPUs (Intel Xeon), summing to 16 min.", "Together these used 29 vCPU-hours."]}}